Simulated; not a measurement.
{"formula": "Ti5Te", "space_group": "P-62m", "property": "orbital make-up of the electronic states", "method": {"name": "r²SCAN, with Löwdin's projections of the states", "program": "our DFT code", "known_error": "In our tests on 61 crystals, our DFT code and VASP agreed within 0.05 eV on a centre and 1 point on a share nine times in ten, but another choice of orbitals often changes a share by 10 to 60% of itself, and typically moves a centre by 0.1 eV, or by 0.3 for an early metal's d and 0.7 for a metal's p."}, "notes": ["Our DFT code projects the states on free atoms' orbitals, made orthogonal by Löwdin's method, and our own script averages over energy, so counts and shares are approximate.", "A shell's centre is the mean energy of the middle 80% of its filled states, over all its element's atoms, and its marks are the means around their 10% and 90% points. Its count includes its share of the bonds, so a formally empty shell has one too.", "Energies are from the Fermi level, and states are counted down to −17 eV. A shell may have gaps between its marks, so its centre is a mean and needn't be a level. Weight in a distant band can pull a mark far out, and the centre too.", "Densities of states are of both spins, and are converged to about 5%, except beside narrow peaks and in dips. Those at the Fermi level are averaged over about 0.1 eV, so beside a steep edge they take in its tail.", "The rest of the states lies in shells that aren't named, such as most elements' outer s, or in no orbital, as between the atoms. Most metals' empty p shells aren't projected on, so their neighbours' counts and shares take in part of that weight.", "These states are calculated without spin–orbit coupling, which would split Te 5p."], "caution": "The crystal's structure or ground state is in some doubt; see the notes after the results.", "values": {"filled_shells": {"Ti 3d": {"electrons_per_atom": 3.0, "centre_eV": -1.37, "lower_mark_eV": -3.7, "upper_mark_eV": -0.2}, "Te 5s": {"electrons_per_atom": 1.6, "centre_eV": -13.5, "lower_mark_eV": -13.7, "upper_mark_eV": -10.8}, "Te 5p": {"electrons_per_atom": 4.3, "centre_eV": -5.64, "lower_mark_eV": -6.5, "upper_mark_eV": -3.3}}, "states_at_the_fermi_level_per_eV_per_atom": 1.03, "mean_states_per_eV_per_atom_in_ranges_from_the_fermi_level": {"−1.5 to 0 eV": 1.12, "−0.3 to 0 eV": 1.2, "0 to 0.3 eV": 1.19, "0 to 1.5 eV": 1.41}, "shares_at_the_fermi_level_percent": {"Ti 3d": 91, "Te 5p": 2, "the rest": 7}, "states_at_the_fermi_level_per_eV_per_atom_of_its_element": {"Ti 3d": 1.13, "Te 5s": 0.014, "Te 5p": 0.093}}, "structure": {"cell": {"a": 5.057, "c": 4.768}, "sites": [["Ti", "2c", "1/3", "2/3", 0], ["Ti", "3g", 0.3212, 0, 0.5], ["Te", "1a", 0, 0, 0]], "relaxed_in": "r²SCAN", "starting_structure": "a calculated one from the Open Quantum Materials Database"}, "ground_state": {"method": "r²SCAN", "program": "our DFT code", "energy_above_hull_meV_per_atom": 151, "magnetic_order": "ferrimagnetic", "kind_of_order_is_decided_in_this_method": false}, "notes_on_the_results": {"notes": ["Within 1.5 eV of the Fermi level the density of states, per eV and atom and averaged over about 0.1 eV, is highest (1.97) at +0.55 eV. It stays above half of that from −0.38 to +1.33 eV. Within 1.5 eV of the Fermi level it is lowest (0.63) at −0.65 eV.", "The remaining notes are on the crystal's structure and ground state.", "The magnetic order is undecided, since the lowest states are too close to rank with confidence. DFT often gives a metal weak moments that the real one lacks, so this one's may not be real."]}, "run_times": {"this_property": ["Our DFT code, r²SCAN single point with density of states, 3 runs (6 atoms, 3,150-point k-mesh for the density of states, spin-polarised): from 38 s (8×8×8 k-mesh) to 84 s (1,584 k-points) on 16 vCPUs (AMD EPYC), summing to 3.2 min."]}}